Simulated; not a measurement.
{"formula": "Fe2P", "space_group": "P-62m", "property": "the elastic constants, and the bulk, shear and Young's moduli", "method": {"name": "small strains, starting from the crystal as relaxed in vdW-DF2", "program": "VASP 6.6.1", "run_in": "vdW-DF2", "as_run": ["VASP strained the relaxed crystal, in vdW-DF2."], "in_general": "The cell is strained slightly along each independent direction, its atoms are relaxed, and the elastic constants are read from the stresses, in the ground state's own method and magnetic order. The moduli are Hill's means for a dense polycrystal at 0 K. They say how a perfect crystal gives at first, and nothing of when it yields or breaks. Our DFT code, VASP or ABINIT gives the forces and stresses, and our own scripts fit the constants to them. Outside our DFT code they also relax the atoms, and they correct VASP's stress for its cutoff."}, "notes": ["VASP strained the relaxed crystal, in vdW-DF2."], "structure": {"cell": {"a": 5.944, "c": 3.519}, "sites": [["Fe", "3f", 0.4087, 0, 0], ["Fe", "3g", 0.7411, 0, 0.5], ["P", "1a", 0, 0, 0], ["P", "2d", "1/3", "2/3", 0.5]], "relaxed_in": "vdW-DF2", "starting_structure": "a measured one from the Crystallography Open Database"}, "values": {"bulk_modulus_in_GPa": 170, "shear_modulus_in_GPa": 72, "Young's_modulus_in_GPa": 190}, "notes_on_the_results": {"notes": ["Elastic constants in GPa (atoms relaxed under strains of about 2%, x along a and y in the plane of a and b): C₁₁ = 272, C₁₂ = 125, C₁₃ = 121, C₃₃ = 250, C₄₄ = 73.2.", "A polycrystal, by Hill's mean: bulk modulus 170 GPa, shear modulus 72.4 GPa, Young's modulus 190 GPa, Poisson's ratio 0.31."]}, "run_times": {"this_calculation": ["The learned potential PET-OMat, finite-difference Hessian to precondition DFT's relaxation, 5 runs (9 atoms): 11 to 13 s each on 4 vCPUs (AMD EPYC), summing to 61 s.", "VASP, vdW-DF2 relaxation in a fixed cell for the elastic constants, 5 runs (9 atoms, 1,600 k-points, spin-polarised): from 9.7 min (2 steps) to 3.3 h (7 steps) on 16 vCPUs (AMD EPYC), summing to 6.1 h.", "Together these used 97 vCPU-hours."]}}